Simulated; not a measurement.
{"material": "amorphous Si₅₉Al₃₀Zr₁₁ oxynitride with 34% N", "nominal_atomic_percent": {"Al": 11.62, "N": 20.83, "O": 40.43, "Si": 22.86, "Zr": 4.26}, "how_its_cells_were_made": "The learned potential PET-MAD-S 1.6 cooled 6 melts of about 98 atoms (starting temperature 3600 to 4100 K) at 79 to 89 K/ps, with its pressure corrected to DFT's, to 45% of their starting temperature, and then to 300 K in a few ps. VASP, in r²SCAN+rVV10 without spin, then relaxed each glass's atoms and volume at 0 K. Springs kept the hot anions from pairing. So fast a quench leaves more disorder than a real glass has, and the composition may really crystallise or unmix.", "cell": "Number 4 of 6. One cell's values scatter about the glass's.", "atoms_in_the_cell": {"Al": 12, "N": 20, "O": 40, "Si": 22, "Zr": 4}, "structure": {"method": "A learned potential's quench, last relaxed in r²SCAN+rVV10 by our DFT code.", "cubic_cell_side_angstrom": 10.524, "positions_angstrom": {"Al": [[8.82, 1.23, 0.65], [6.27, 5.45, 9.75], [5.48, 9.25, 4.47], [10.2, 7.04, 1.71], [4.05, 7.74, 10.51], [3.47, 9.21, 8.26], [4.06, 5.13, 8.4], [0.88, 1.48, 2.99], [10.35, 8.04, 6.8], [6.79, 7.27, 1.9], [5.63, 5.69, 4.75], [3.77, 8.2, 2.68]], "N": [[0.37, 7.14, 10.45], [7.29, 5.69, 0.69], [7.97, 2.38, 9.83], [2.28, 5.26, 8.95], [4.14, 2.11, 3.17], [4.6, 4.32, 4.15], [8.39, 7.86, 9.3], [7.5, 5.8, 8.3], [5.03, 5.66, 6.88], [4.14, 2.01, 6.12], [3.95, 9.76, 3.62], [1.35, 0.43, 9.72], [0.72, 6.11, 2.92], [8.45, 8.22, 1.51], [5.71, 3.91, 8.68], [2.48, 8.09, 9.3], [2.21, 0.89, 1.8], [9.52, 10.24, 10.22], [10.21, 4.07, 8.98], [9.87, 1.52, 7.91]], "O": [[0.74, 8.03, 4.96], [3.47, 0.33, 7.87], [1.66, 3.1, 10.5], [8.03, 3.44, 7.28], [6.27, 2.17, 5.08], [9.45, 1.78, 5.19], [9.75, 5.25, 1.15], [5.9, 10.22, 5.82], [5.33, 1.47, 9.95], [5.5, 7.49, 5.07], [3.11, 7.09, 3.83], [1.59, 5.44, 5.27], [0.15, 9.5, 7.7], [0.42, 6.77, 7.8], [3.73, 8.2, 6.89], [6.43, 1.41, 7.71], [0.45, 8.68, 2.3], [7.76, 3.57, 2.82], [5.1, 7.6, 1.52], [9.55, 4.67, 4.72], [6.97, 9.96, 0.01], [0.74, 0.13, 4.02], [8.67, 7.72, 6.56], [0.93, 3.2, 3.64], [5.46, 4.01, 1.55], [9.11, 9.2, 4.02], [10.47, 1.9, 1.37], [4.67, 9.28, 9.66], [6.7, 8.92, 3.2], [2.86, 8.36, 1.23], [1.48, 1.05, 6.29], [2.36, 2.79, 8.09], [0.58, 3.36, 6.31], [6.24, 8.07, 7.55], [4.81, 0.09, 1.39], [6.61, 5.94, 3.14], [6.95, 4.8, 5.63], [8.29, 0.46, 2.17], [2.91, 4.42, 1.91], [4.74, 6.3, 9.66]], "Si": [[4.67, 2.72, 4.67], [6.89, 4.68, 2.02], [1.63, 6.67, 4.21], [2.81, 1.55, 7.11], [0.05, 1.81, 6.38], [3.78, 0.54, 2.55], [7.72, 7.46, 7.83], [4.2, 3.76, 2.57], [6.68, 4.68, 7.29], [9.03, 2.9, 8.53], [1.45, 6.77, 9.07], [1.44, 1.53, 0.44], [10.42, 0.15, 8.78], [5.06, 7.36, 6.69], [6.38, 2.33, 9.08], [5.44, 10.47, 10.47], [0.19, 9.19, 3.83], [5.66, 1.17, 6.34], [0.54, 4.24, 4.98], [1.4, 3.81, 8.96], [8.15, 9.48, 2.74], [8.33, 9.03, 10.43]], "Zr": [[9.2, 5.86, 9.81], [1.27, 9.09, 0.29], [8.13, 3.28, 4.79], [0.92, 4.4, 1.85]]}}, "density": {"method": "The volume that VASP's r²SCAN+rVV10 gave after the learned potential's quench.", "known_error": "It was 4% from the measured density (root mean square) in 45 oxide glasses and dense films.", "g_per_cm3": 3.17}, "thermal_conductivity": {"method": "Calculated by the harmonic theory of Allen and Feldman, in r²SCAN+rVV10 without spin, by our plane-wave PAW DFT code. That relaxed the cell's atoms again at its volume, to 0.003 eV/Å, and found its force constants by perturbation theory, at 500 eV and Γ. They were interpolated to 4×4×4 wavevectors, with the long-ranged forces of the Born charges. A mode's diffusivity sums its couplings to the others by the heat flux, and we gave that sum's delta function a Gaussian's standard deviation of 1.6 meV, which is four spacings of the lower half of the modes. The modes have Bose–Einstein statistics, and the structure is frozen at every temperature. Anharmonicity, the long free paths of sound waves, any electrons' heat and a film's interfaces are left out.", "known_error": "It usually reads low, and it failed its check on films. For about 55 bulk oxide glasses at room temperature, it gave a median 0.8 of the measured value, and 0.65 to 1.1 for eight in ten. About a quarter of those were measured as diffusivities, which we multiplied by our own heat capacities. For 19 oxide and nitride films the median was 0.8 too, but that range was 0.5 to 1.6, and it predicted the changes between one laboratory's films no better than assuming none. In–Zn and In–Ga–Zn oxides read 0.45 to 0.75, and no oxide of Hf or Zr could be checked. Other temperatures are nearly unchecked, and the cold values can be much lower still, as Si₃N₄'s was at 100 K.", "at_300_k_w_per_m_k": 1.03, "along_x_y_and_z_at_300_k_w_per_m_k": [0.996, 1.09, 0.999], "by_temperature_w_per_m_k": {"100 K": 0.435, "150 K": 0.653, "200 K": 0.815, "250 K": 0.936, "300 K": 1.03, "400 K": 1.15, "500 K": 1.23, "600 K": 1.28}}, "dielectric_response": {"method": "Perturbation theory in r²SCAN+rVV10 by our DFT code, on a shifted 2×2×2 mesh, with the ions' part from the harmonic modes at Γ. One soft mode can dominate that part in a cell.", "known_error": "These weren't themselves checked against measurements. In 356 oxide cells both constants were a median 2% above those of a method in VASP, whose static constant erred by about 25% against measured oxides. That one was 1.6 to 1.8 times too high for five of nine films with much La or Zr, and only 0.4 to 0.6 of the four highest measured constants, those of Nb₂O₅, SrTa₂O₆, LaLuO₃ and a bismuth borate.", "electronic_dielectric_constant": 3.29, "static_dielectric_constant": 8.01, "mean_born_charges_e": {"Al": 2.8, "N": -2.27, "O": -1.93, "Si": 3.22, "Zr": 4.49}}, "run_times": ["r²SCAN+rVV10 relaxation, perturbation theory with a field and Allen–Feldman sums in our DFT code (98 atoms): 418 s on 16 vCPUs (AMD EPYC)."]}